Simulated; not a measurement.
{"formula": "LaYAg", "space_group": "Cmcm", "property": "optical response and colour of a metal", "method": {"name": "r²SCAN", "program": "dft", "known_error": "In our tests on 21 metals, its reflectance near 633 nm missed the measured one by 4 percentage points in the median, but by 19 to 28 in copper, TiN and AuAl₂, and in an earlier test by 38 in VN."}, "notes": ["The spectrum is that of independent particles, without local fields or spin–orbit coupling. The free electrons' damping isn't calculated, but taken as 0.1 eV. The transitions between bands are smeared by 0.1 eV, and their lifetimes, which would smooth peaks and dips, are left out.", "A reflectance is a flat surface's at normal incidence, and the colour is that of its mirror reflection in daylight. They and ε are means over polarisations. The film is free-standing and has that mean ε, and the sunlight is AM1.5G. The sphere is far smaller than the wavelength, and a value for a range is a mean over photon energy.", "r²SCAN puts the filled d bands of Ag too high, so any transitions from them begin too low, in a true metal by some tenths of an eV. r²SCAN misplaces the f levels of La, so the transitions from or to them are unreliable.", "The lowest plasmon is taken as the first energy at which ε₁ rises through zero with an ε₂ under 2, or under 5 if that zero is sharp. The strongest peak of energy loss can lie far higher."], "values": {"unscreened_plasma_energy_of_free_electrons_eV": 3.22, "least_unscreened_plasma_energy_over_polarisations_eV": 2.44, "polarisation_of_plasmon_and_onset": "along c", "lowest_plasmon_eV": 6.02, "interband_onset_eV": null, "reflectance_percent": {"450 nm": 56, "550 nm": 56, "633 nm": 58, "650 nm": 58}, "permittivity_at_633_nm": {"ε1": -5.3, "ε2": 16}, "interband_ε2": {"0.5 eV": 68, "0.75 eV": 47, "1 eV": 33, "1.25 eV": 24, "1.5 eV": 21, "2 eV": 16, "3 eV": 7.7, "5 eV": 5.0}, "plasmonic_quality_−ε1/ε2_at_633_nm": 0.32, "colour_CIELAB": {"L*": 80, "a*": -1, "b*": 1, "C*": 1}, "sunlight_absorbed_by_an_opaque_piece_percent": 40, "daylight_through_a_10_nm_film_percent": 28, "width_of_hyperbolic_range_eV": 0.0, "absorption_of_a_small_sphere_in_water_um2_per_um3": {"400 to 700 nm": 23, "700 to 1350 nm": 6.1}, "mean_interband_ε2_from_800_to_2500_nm": 36}, "structure": {"cell": {"a": 3.755, "b": 17.093, "c": 5.511}, "sites": [["La", "4c", 0, 0.0768, 0.25], ["Y", "4c", 0, 0.7741, 0.25], ["Ag", "4c", 0, 0.4115, 0.25]], "relaxed_in": "r²SCAN", "starting_structure": "a calculated one from the Alexandria database"}, "ground_state": {"method": "r²SCAN", "program": "dft", "energy_above_hull_meV_per_atom": 53, "magnetic_order": "none"}, "notes_on_the_results": {"notes": ["The free electrons' plasma energy is 3.22 eV (3.1 along a, 2.4 along b and 3.9 along c). The plasmon is given for light polarised along c, where the crystal conducts best. With the transitions between bands, the lowest plasmon lies at 6.02 eV, where that polarisation's ε₁ rises through zero and ε₂, with the free electrons' part, is 3.0. With such a loss a zero counts only if its width is under a fifth of its energy, and this one's width is 0.95 eV. By axis, the lowest plasmons are: none under 8 eV (a zero at 0.53 eV is too damped) along a, none under 8 eV (a zero at 0.32 eV is too damped) along b and 6.02 eV along c.", "Up to 8 eV, the mean ε₂ of the transitions between bands has a local peak of 5.1 at 6.7 eV. For light polarised along c, the ε₂ of the transitions between bands is already over 1 at 0.3 eV, the lowest energy that is looked at, so no onset is given. A clear window, in which it stays under 1 just above the plasmon, is looked for only where the plasmon lies under 5 eV.", "At 633 nm, depending on the polarisation, it reflects 59% along a, 53% along b and 61% along c, a contrast of 8 points.", "The absorption of a small sphere of it in water has no strong, clear peak between 0.5 and 5 eV, but rises to 86 μm² per μm³ by 5 eV. The sphere's plasmon needs ε₁ near −3.5 and a small ε₂.", "From 6.17 eV to 6.52 eV, ε₁ is negative for one polarisation and positive for another, and that is the widest of several such stretches. But to count as hyperbolic it has to be larger in size than ε₂ in both, and no such range is 0.05 eV wide. Within that stretch it comes nearest at 6.36 eV, where ε is −0.49 + 4.9i along a, 0.40 + 4.4i along b and −0.04 + 4.4i along c."]}, "run_times": {"this_property": ["r²SCAN single point with independent-particle optics (6 atoms, 360 k-points, 180-point k-mesh for the optics, 126 bands, k·p interpolation between the k-points): 75 s on 4 vCPUs (AMD EPYC)."]}}